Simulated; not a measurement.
{"formula": "CsRb2ThI8", "space_group": "P2/m", "property": "plasma frequency and Fermi velocity", "method": {"name": "r²SCAN+rVV10", "program": "The DFT code and BoltzTraP2 26.3.1", "known_error": "In our tests on 28 metals, its plasma frequencies missed the measured ones by 13% in the median and were mostly too high, most of all in the magnets Fe and FeSn, at 1.7 and 2.6 times the measured."}, "notes": ["BoltzTraP2 interpolated the bands from 580 irreducible k-points. The sums over the Fermi surface are at 300 K, without spin–orbit coupling. The plasma frequency is Drude's, unscreened. All electrons are taken to have one mean free path λ, which isn't calculated. Correlations that make electrons heavier are left out."], "caution": "Some of these results are doubtful; see the notes after them.", "values": {"plasma_frequency_eV": 1.95, "rms_fermi_velocity_1e5_m_per_s": 12.1, "resistivity_times_mean_free_path_1e-16_ohm_m2": 156, "lowest_plasma_frequency_eV": 0.01, "highest_plasma_frequency_eV": 3.38, "resistivity_times_mean_free_path_along_best_axis_1e-16_ohm_m2": 52.1, "resistivity_times_mean_free_path_along_worst_axis_1e-16_ohm_m2": null}, "structure": {"cell": {"a": 6.685, "b": 8.184, "c": 10.399, "beta": 108.62}, "sites": [["Cs", "1a", 0, 0, 0], ["Rb", "2n", 0.3457, 0.5, 0.6827], ["Th", "1g", 0.5, 0, 0.5], ["I", "2m", 0.3869, 0, 0.7651], ["I", "2n", 0.2453, 0.5, 0.9991], ["I", "4o", 0.1757, 0.2608, 0.3625]], "relaxed_in": "r²SCAN+rVV10", "starting_structure": "a calculated one from the Alexandria database"}, "ground_state": {"method": "r²SCAN+rVV10", "program": "dft", "energy_above_hull_meV_per_atom": 23, "magnetic_order": "none"}, "notes_on_the_results": {"notes": ["The plasma frequency is 3.38 eV along a, 0.01 along b and 0.01 normal to the ab plane, with a root mean square of 1.95. On their own k-mesh, these sums have 0.044 states per eV and atom at the Fermi level.", "The resistivity times λ is 52.1 × 10⁻¹⁶ Ω m² along a, over 100000 along b and over 100000 normal to the ab plane, with a harmonic mean of 156. A product of over 999 isn't given as a value, since it is only rough, and the k-mesh's noise can make it far too low.", "A plasma frequency under 0.2 eV may be mostly the k-mesh's noise.", "Its free electrons move almost only along one direction. Such a metal often opens a gap by a Peierls distortion, which needs a larger cell or less symmetry than the relaxation allows.", "The remaining notes are on the crystal's structure and ground state.", "The crystal's relaxation began in space group P-1 with 12 atoms in the primitive cell, and ended within 0.03 Å of the higher symmetry of space group P2/m.", "The ground state's Fermi level lies about 1.1 eV below a gap of about 0.9 eV, with 1 hole between them for every 12 atoms.", "In our runs, under 1% of the halogen-rich crystals that began from a measured structure were metals without moments. So the real crystal may distort, split its valences or take moments, and have a gap, though HSE06 seldom opened one in such a metal's own structure."]}, "run_times": {"this_property": ["r²SCAN+rVV10 single point with band energies, 5 runs (12 atoms, 96 k-points): from 42 s (bands at 218 k-points) to 76 s (bands at 320 k-points) on 16 vCPUs (Intel Xeon), summing to 5.2 min.", "BoltzTraP2, band interpolation and Boltzmann transport, 3 runs (12 atoms, 1 band): from 2 s (74 irreducible k-points) to 3 s (580 irreducible k-points) on 4 vCPUs (AMD EPYC), summing to 7 s.", "Together these used 84 vCPU-minutes."]}}